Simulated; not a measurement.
{"formula": "FeRu3", "space_group": "Pmmn", "property": "plasma frequency and Fermi velocity", "method": {"name": "r²SCAN", "program": "The DFT code and BoltzTraP2 26.3.1", "known_error": "In our tests on 28 metals, its plasma frequencies missed the measured ones by 13% in the median and were mostly too high, most of all in the magnets Fe and FeSn, at 1.7 and 2.6 times the measured."}, "notes": ["BoltzTraP2 interpolated the bands from 2924 irreducible k-points. The sums over the Fermi surface are at 300 K, without spin–orbit coupling. The plasma frequency is Drude's, unscreened. All electrons are taken to have one mean free path λ, which isn't calculated. Correlations that make electrons heavier are left out.", "These are the figures of the magnetic order that is given, and can change much with that order.", "The remaining notes are on the crystal's structure and ground state.", "r²SCAN puts the magnetic metals Cr, Fe and Co too low in energy beside many of their compounds, so one that has been made can seem unstable, most of all where that element is among its competing phases.", "r²SCAN can give a metal moments that are too large, or that the real one lacks, and can choose the wrong order."], "structure": {"origin_choice": 2, "cell": {"a": 4.241, "b": 5.342, "c": 4.631}, "sites": [["Fe", "2a", 0.25, 0.25, 0.1616], ["Ru", "2b", 0.25, 0.75, 0.1585], ["Ru", "4e", 0.25, 0.5022, 0.6665]], "relaxed_in": "r²SCAN", "starting_structure": "a calculated one from the Alexandria database"}, "values": {"plasma_frequency_eV": 4.06, "rms_fermi_velocity_1e5_m_per_s": 3.24, "resistivity_times_mean_free_path_1e-16_ohm_m2": 10.4, "lowest_plasma_frequency_eV": 3.26, "highest_plasma_frequency_eV": 4.63, "resistivity_times_mean_free_path_along_best_axis_1e-16_ohm_m2": 7.85, "resistivity_times_mean_free_path_along_worst_axis_1e-16_ohm_m2": 15.8}, "ground_state": {"method": "r²SCAN", "program": "dft", "energy_above_hull_meV_per_atom": 85, "magnetic_order": "antiferromagnetic"}, "notes_on_the_results": {"notes": ["The plasma frequency is 4.63 eV along b, 4.17 along a and 3.26 along c, with a root mean square of 4.06. On their own k-mesh, these sums have 0.79 states per eV and atom at the Fermi level.", "The resistivity times λ is 7.85 × 10⁻¹⁶ Ω m² along b, 10.3 along a and 15.8 along c, with a harmonic mean of 10.4."]}, "run_times": {"this_property": ["r²SCAN single point with band energies, 21 runs (16 atoms, 432 k-points, spin-polarised): from 28 s (bands at 75 k-points) to 75 s (bands at 320 k-points) on 16 vCPUs (AMD EPYC), summing to 17 min.", "BoltzTraP2, band interpolation and Boltzmann transport, 5 runs (16 atoms, 26 bands): from 5 s (75 irreducible k-points) to 73 s (2,924 irreducible k-points) on 4 vCPUs (AMD EPYC), summing to 1.7 min.", "Together these used 4.7 vCPU-hours."]}}